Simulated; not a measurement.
{"step": "CH3CH2OH* + Cl* → CH3CH2O* + HCl*", "covered_by": "Cl*, 6 in the cell, or 6.0 a nm²", "face": "Rh(111)", "about": "Part of a network of reactions for the thermal atomic layer deposition of Rh on itself. The slab was cut from the crystal at rev-vdW-DF2's lattice (a = 3.811 Å), and is 6.6 Å thick, with its lowest 50% of atoms held. In rev-vdW-DF2's tests of this slab with Cl, CO and an adatom, a finer k-mesh than the energies' moved an energy of adsorption by up to 0.01 eV (0.6%), a wider cell (where the site was the same) by 0.04 eV (2.1%), and more held layers by 0.06 eV (3.0%), where the percentages are of those energies' mean size. The clean slab has no moment in rev-vdW-DF2, but r²SCAN+rVV10 has a magnetic state that is 3 meV an atom lower, which isn't used.", "method": "Plane-wave PAW DFT in our DFT code. rev-vdW-DF2 made the structures and vibrations, from starts that learned potentials proposed, and r²SCAN+rVV10, optB88-vdW and RPBE are single points on those structures. optB88-vdW is close kin to rev-vdW-DF2, so their agreement shows little. RPBE has no dispersion, so it binds large fragments too weakly, to the slab and to each other. A star marks what is adsorbed. Energies are electronic, with no zero-point energy unless they say so. PET-MAD ran with D3 dispersion. The slab is Rh64, with its lowest 32 atoms held, in a cell of 1.01 nm² by 25 Å, with a dipole correction. Its k-mesh is 2×2 shifted for structures and 3×3 shifted for energies, which are extrapolated from a Gaussian smearing of 0.2 eV. Each energy had a search for lower electronic states. rev-vdW-DF2's also tested for a magnet, and the other methods have spin only where it found one. In a bond or a structure the slab's atoms are marked (s) and the layer's (l), and z is from the slab's highest atom under the layer alone. Atoms count as bonded within 1.22 times the sum of their covalent radii plus 0.1 Å, and hollows of different stacking aren't told apart. Wavenumbers are with the slab held still, so by the reduced mass the stretch of a bond to one of its atoms is too low, by up to about half where that atom is much the lighter. The layer is held still too, so the stretch of a heavy atom's bond to one of its light atoms can be several times too low. The layer's copies are spectators, and whatever the equation names is added to them. Every structure has that same count, which stay whole on the slab but are arranged anew, and its energy is taken against the layer alone, as its own search arranged it, which needn't be the lowest way. What is added can squeeze the spectators into the rest of a small cell, which can cost more than on a wide face at this coverage. Only a metal atom that is added, bare or in a complex, may bond to spectators, and not if one of its ligands is their like. Any other bond to one counts as another species, and so as another step. Whether such a layer would form, or last at a process's temperature, isn't tested here. Each reactant and product is at its lowest found, in a cell of its own with the whole layer.", "the_layer_alone_in_rev-vdW-DF2": {"copies_by_their_bonds": {"Cl to 3 Rh": 4, "Cl to 2 Rh": 2}}, "search": "The learned potential PET-MAD began 18 scans and 40 guesses with the bonds half made, tried tops in 112 further arrangements of the spectators, and refined the lowest. DFT tried 3 of its lowest paths, and a lower one may exist. Moves between sites, of the spectators too, are taken to be faster than the step.", "known_errors": ["Against 15 barriers of small molecules on Ru, Rh, Ir and NiAl, derived from measurements (three are those of functionals that match molecular beams, one of them RPBE), the mean absolute error was 0.41 eV (46% of the mean size) in rev-vdW-DF2, 0.50 (55%) in r²SCAN+rVV10, 0.35 (39%) in optB88-vdW and 0.16 (18%) in RPBE. On average rev-vdW-DF2 put the 7 from the gas 0.56 eV (77%) too low, the 5 splittings on the surface 0.29 eV (31%) too low and the 3 recombinations 0.28 eV (22%) too high. In rev-vdW-DF2, 29 differences between them of over 0.2 eV (0.87 on average) were 58% off, and 86% had the right sign. So rev-vdW-DF2 missed our pass mark (0.2 eV and 25%, with differences under 50% off and 85% right in sign). RPBE met it. Trends between faces are barely tested. No measured case had a halogen, a precursor or a large ligand, or was on Mo or a silicide.", "That check is of clean faces. Among spectators only two values were checked, water's binding among O on Ru and CO's barrier to burning among O on Rh (with 0.44 of a layer, against the measured 0.5), and the mean absolute error was 0.18 eV (20% of the mean size) in rev-vdW-DF2, 0.33 (37%) in r²SCAN+rVV10, 0.18 (21%) in optB88-vdW and 0.27 (30%) in RPBE. These are too few for a pass.", "A lower arrangement may exist. A fragment that is no step's reactant has seldom had such a start.", "Of 161 random states and tops on covered faces, a search twice as long from another seed found one lower by over 0.1 eV for 29 (18%), by 1.12 eV at most, and only a higher one for 25. It found one for 1 of the 2 that had none.", "In 14 random cases with no spin in the narrower cells, VASP's r²SCAN+rVV10 gave the saddles' heights over their two ends within 0.008 eV of this program's on average (1.0% of their mean size), and 0.04 eV at worst."], "outcome": "The top is a saddle that was converged on DFT's forces, with a negative curvature along its mode. DFT relaxations from its two sides gave the structures before and after it. Those could stop at 0.05 eV/Å, so either may be a shelf and no true minimum.", "top_above_the_reactants_eV": {"covered": {"rev-vdW-DF2": 1.62, "r²SCAN+rVV10": 1.8, "optB88-vdW": 1.58, "RPBE": 1.73, "range": "0.22 eV, 13% of their mean size (0.22 eV without RPBE)"}}, "top_above_the_products_eV": {"covered": {"rev-vdW-DF2": 0.6, "r²SCAN+rVV10": 0.7, "optB88-vdW": 0.59, "RPBE": 0.55, "range": "0.15 eV, 25% of their mean size (0.11 eV without RPBE)"}}, "reaction_energy_eV": {"covered": {"rev-vdW-DF2": 1.02, "r²SCAN+rVV10": 1.1, "optB88-vdW": 0.98, "RPBE": 1.19, "range": "0.21 eV, 20% of their mean size (0.12 eV without RPBE)", "signs": "agree"}, "clean": {"rev-vdW-DF2": 1.28, "r²SCAN+rVV10": 1.39, "optB88-vdW": 1.24, "RPBE": 1.26}}, "rates": {"about": "By transition-state theory, at kT/h over the highest in free energy of the top and the two sides, with no tunnelling, diffusion or count of equivalent paths. Where two fragments meet, a constant is per site, and is to be multiplied by both coverages. The adsorbate's atoms vibrate harmonically on a rigid slab, with imaginary modes and those under 50 cm⁻¹ raised to that, which understates the entropy of what is loosely bound. They leave out the layer's own vibrations and the entropy of its arrangements.", "°C": [200, 300, 400], "forward": {"rev-vdW-DF2_zero_point_change_to_the_top_eV": -0.12, "rev-vdW-DF2_prefactor_over_the_top_at_300_°C_per_s": "6.6e+11", "log10_rate_constant_per_s": {"rev-vdW-DF2": [-4.1, -1.3, 0.6], "r²SCAN+rVV10": [-6.0, -2.9, -0.7], "optB88-vdW": [-3.7, -1.0, 0.9], "RPBE": [-5.3, -2.3, -0.2], "range": [2.3, 1.9, 1.6], "range_without_RPBE": [2.3, 1.9, 1.6]}}, "backward": {"rev-vdW-DF2_zero_point_change_to_the_top_eV": 0.0, "rev-vdW-DF2_prefactor_over_the_top_at_300_°C_per_s": "1.1e+12", "log10_rate_constant_per_s": {"rev-vdW-DF2": [5.7, 6.8, 7.5], "r²SCAN+rVV10": [4.6, 5.9, 6.8], "optB88-vdW": [5.7, 6.8, 7.6], "RPBE": [6.2, 7.2, 7.9], "range": [1.6, 1.3, 1.1], "range_without_RPBE": [1.1, 0.9, 0.8]}}}, "in_rev-vdW-DF2": {"apart": {"CH3CH2OH*": "O to 1 Rh", "Cl*": "Cl to 2 Rh", "CH3CH2O*": "O to 3 Rh", "HCl*": "Cl to 1 Rh"}, "along_the_path": {"before": {"eV_against_the_top_on_the_structures_mesh": -1.06, "parting_O8–H9_Å": 1.0, "forming_H9–Cl10_Å": 1.97, "bonded": "O to 1 Rh; Cl to 1 Rh"}, "top": {"eV_against_the_top_on_the_structures_mesh": 0.0, "parting_O8–H9_Å": 1.54, "forming_H9–Cl10_Å": 1.37, "bonded": "O to 2 Rh"}, "after": {"eV_against_the_top_on_the_structures_mesh": -0.27, "parting_O8–H9_Å": 4.67, "forming_H9–Cl10_Å": 1.3, "bonded": "O to 3 Rh"}}, "at_the_top": {"bonds_to_the_slab_Å": {"O8–Rh(s)": [2.15, 2.18]}, "own_bonds_Å": {"C1–C5": 1.51, "C5–O8": 1.46, "H9–Cl10": 1.37}, "bader_charge_e": -0.44, "bader_charges_e": {"C1": 0.02, "C5": 0.42, "O8": -0.96, "Cl10": -0.42}, "work_function_eV": {"the_layer_alone": 5.45, "with_it": 5.57}, "wavenumbers_cm-1": "73i 73 94 97 133 164 192 210 231 311 449 695 778 806 889 974 1068 1116 1248 1322 1354 1424 1428 1446 1752 2935 2953 2990 3019 3036", "to_the_nearest_spectators_Å": ["H7–Cl(l) 2.72", "H3–Cl(l) 2.73", "Cl10–Cl(l) 3.33"], "structure_Å": "C1 0.00 0.00 3.64; H2 -0.27 0.55 4.55; H3 0.61 0.67 3.01; H4 0.60 -0.87 3.92; C5 -1.26 -0.41 2.92; H6 -1.90 -1.06 3.55; H7 -1.87 0.45 2.61; O8 -0.97 -1.22 1.73; H9 -0.52 -2.51 2.44; Cl10 -0.06 -3.60 3.14; Rh(s) -2.25 -1.00 0.02; Rh(s) 0.36 -0.98 0.02; Cl(l) -0.86 2.86 1.83; Cl(l) 3.07 0.63 1.83; Cl(l) -3.02 -4.57 1.94"}}, "run_times": ["a search for a fragment's layers with the learned potential PET-MAD (80 atoms): 1,320 s on 16 vCPUs (AMD EPYC).", "anneals by molecular dynamics, and relaxations with a learned potential, and not DFT (70 atoms): 82 s on one shared H100.", "relaxations with a learned potential, and not DFT (70 atoms): 1 s on one shared H100.", "rev-vdW-DF2 relaxation of a slab in our DFT code, 4 runs (70 atoms): 43 to 54 s each on 16 vCPUs (AMD EPYC).", "rev-vdW-DF2 single point on a slab in our DFT code, with a search for lower electronic states, 4 runs (70 to 80 atoms): 23 to 931 s each on 16 vCPUs (AMD EPYC, Intel Xeon).", "a search for a fragment's poses with the learned potential PET-MAD (73 atoms): 533 s on 16 vCPUs (AMD EPYC).", "a search for a step's saddles with the learned potential PET-MAD, 2 runs (74 to 80 atoms): 2,806 to 2,893 s each on 16 vCPUs (AMD EPYC).", "a search for a fragment's poses among spectators with the learned potential PET-MAD (79 atoms): 342 s on 16 vCPUs (Intel Xeon).", "rev-vdW-DF2 search for a saddle and its ends in our DFT code, with the learned potential PET-MAD choosing the steps (80 atoms): 1,029 s on 16 vCPUs (AMD EPYC).", "r²SCAN+rVV10 single point on a slab in our DFT code, with a search for lower electronic states, 2 runs (70 to 80 atoms): 138 to 497 s each on 16 vCPUs (AMD EPYC, Intel Xeon).", "optB88-vdW single point on a slab in our DFT code, with a search for lower electronic states, 2 runs (70 to 80 atoms): 42 to 204 s each on 16 vCPUs (AMD EPYC, Intel Xeon).", "RPBE single point on a slab in our DFT code, with a search for lower electronic states, 2 runs (70 to 80 atoms): 34 to 46 s each on 16 vCPUs (AMD EPYC).", "rev-vdW-DF2 force constants of an adsorbate by finite differences in our DFT code, 2 runs (80 atoms): 533 to 2,490 s each on 16 vCPUs (AMD EPYC, Intel Xeon)."]}